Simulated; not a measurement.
{"formula": "Sr4V4O11", "space_group": "Pm", "property": "band gap and magnetic moments under pressure", "method": {"name": "r²SCAN+U (U = 1 eV on V), from cells of slightly less and more volume with the shape and atoms relaxed, at 0 K", "program": "dft", "known_error": "In our tests of r²SCAN on nine mostly stiff crystals without moments, the gap's dE/d ln V was on average 1.0 eV from the measured one and its dE/dP 7 meV per GPa, though a soft crystal's error per GPa can be many times that, and those tests say nothing of a magnet's slopes."}, "notes": ["The remaining notes are on the crystal's structure and ground state.", "In our tests on oxides, the gap in r²SCAN with a U missed measured ones by 0.5 eV on average, and was about as often too wide as too narrow.", "r²SCAN+U can choose the wrong magnetic order, or give one to a crystal that really has none."], "caution": "Some of these results are doubtful; see the notes after them.", "values": {"gap_slope_with_pressure_meV_per_GPa": null, "gap_slope_with_log_volume_eV": null, "log_moment_slope_with_log_volume": 0.18, "hydrostatic_bulk_modulus_GPa": 141}, "structure": {"cell": {"a": 5.548, "b": 7.708, "c": 5.529, "beta": 90.72}, "sites": [["Sr", "2c", 0, 0.2295, 0], ["Sr", "2c", 0.4829, 0.2366, 0.5016], ["V", "1a", 0.506, 0, 0.9948], ["V", "1a", 0.9897, 0, 0.5014], ["V", "1b", 0.4586, 0.5, 0.0162], ["V", "1b", 0.9864, 0.5, 0.4824], ["O", "1a", 0.2489, 0, 0.2494], ["O", "1a", 0.2424, 0, 0.7568], ["O", "1a", 0.7413, 0, 0.7447], ["O", "1a", 0.7486, 0, 0.2451], ["O", "1b", 0.1974, 0.5, 0.2078], ["O", "1b", 0.2658, 0.5, 0.7266], ["O", "1b", 0.6924, 0.5, 0.3206], ["O", "2c", 0.5325, 0.2718, 0.98], ["O", "2c", 0.9871, 0.2478, 0.5087]], "relaxed_in": "r²SCAN+U (U = 1 eV on V)", "starting_structure": "a calculated one from the Open Quantum Materials Database"}, "ground_state": {"method": "r²SCAN+U", "program": "dft", "energy_above_hull_meV_per_atom": 31, "band_gap_eV": 0.43, "magnetic_order": "ferromagnetic", "kind_of_order_is_decided_in_this_method": false}, "notes_on_the_results": {"notes": ["With 2% less and more volume (steps of 0.02 in ln V), and the shape and atoms relaxed, in the same magnetic order, the pressure changes by +2.95 and −2.67 GPa, which is a bulk modulus of 141 GPa. Each 1% of volume changes a by 0.39%, b by 0.23% and c by 0.39%, and the angles too.", "The r²SCAN+U gap changes by −19 meV when squeezed and by −19 meV when stretched. Those make no single slope, as the bottom of the conduction bands moves to another k-point when squeezed. The squeezed side alone gives a dE/d ln V of 0.94 eV and the stretched side −0.93, and neither counts as a result.", "The least direct gap changes by +13 meV when squeezed and by −20 meV when stretched, so its dE/d ln V is −0.82 eV and its dE/dP is 5.8 meV per GPa.", "The integral of the spin density's size, which is 0.35 μB per atom, changes by −0.33% when squeezed and by +0.39% when stretched, so d ln m/d ln V is 0.18. The net moment doesn't change.", "A slope of under 1 eV in the volume is within the method's error, so even its sign is unsure.", "The remaining notes are on the crystal's structure and ground state.", "The magnetic order is undecided, since the runs disagree on how the lowest states rank."]}, "run_times": {"this_property": ["r²SCAN+U relaxation in a fixed cell, 7 runs (19 atoms, 150 k-points, spin-polarised): from 1.7 min (6 steps) to 2.4 min (8 steps) on 16 vCPUs (AMD EPYC), summing to 14 min.", "r²SCAN+U single point with band energies, 3 runs (19 atoms, 150 k-points, spin-polarised): from 35 s (bands at 72 k-points) to 47 s (bands at 73 k-points) on 16 vCPUs (AMD EPYC), summing to 2.1 min.", "Together these used 4.3 vCPU-hours."]}}